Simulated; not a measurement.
{"formula": "BaAl4S7", "space_group": "Pmn2_1", "property": "point defect", "of": {"defect": "Si on Al's site", "site": ["Al", "4b", 0.1194, 0.6711, 0.4009]}, "method": {"name": "DD-RSH-CAM supercell at one k-point, with the atoms held where r²SCAN left them after a search in PBEsol, and corrected for its size", "program": "VASP 6.6.1, with our DFT code for the band gap and the permittivities, and pydefect 0.10.1 for the correction", "known_error": "Seventeen donors' levels were 0.19 eV from measured ones on average, but the six deeper than 0.1 eV were 0.4 off and the worst 1.7."}, "notes": ["Charges from +1 to −1 were calculated, in a supercell of 96 atoms whose images lie 12.5 Å apart. There, at one mean-value k-point, away from Γ, VASP relaxed twelve defect structures with PBEsol, and then, with r²SCAN, the best at each charge that the defect held. A relaxation stops, often at its first step in the second functional, once it is predicted to gain under 4 meV more in the first or 8 meV in the second, and that gain is counted. One that runs out of steps may have up to 50 meV left. The size correction (after Kumagai and Oba) uses a static permittivity of 11.4 to 14.5 by axis. Of two sites it is on the one that is lowest at a charge of +1, by 0.23 eV in PBEsol. Its other charges were started only there, and on another site its levels may differ.", "VASP then ran DD-RSH-CAM on four of the defect's structures and on the perfect cell, with the atoms held. Those are the states that were stable in r²SCAN or might become so, and the hybrid hasn't tested any other charge. The valence-band top is the perfect cell's highest level, moved by r²SCAN's step from its k-point to the true top, and the gap of 4.9 eV is DD-RSH-CAM's by our DFT code. DD-RSH-CAM's share of exact exchange falls from 100% at short range to 22% at long range, which is the inverse of the crystal's electronic permittivity, and is half way between at 0.4 Å.", "Only the nearest neighbours are listed, so longer bonds may be left out.", "The remaining notes are on the crystal's structure and ground state.", "The gap in r²SCAN is typically 20 to 30% too narrow, by our tests."], "structure": {"cell": {"a": 14.908, "b": 6.253, "c": 5.924}, "sites": [["Ba", "2a", 0, 0.1566, 0], ["Al", "4b", 0.1194, 0.6711, 0.4009], ["Al", "4b", 0.2479, 0.1848, 0.4179], ["S", "2a", 0, 0.856, 0.5152], ["S", "4b", 0.1168, 0.3283, 0.5058], ["S", "4b", 0.1193, 0.6939, 0.0232], ["S", "4b", 0.2511, 0.1672, 0.0286]], "relaxed_in": "r²SCAN", "starting_structure": "a measured one from the Crystallography Open Database"}, "values": {"host_band_gap_eV": 4.92, "stable_charges": [1, -1], "transition_levels": [{"charges": "+1/-1", "above_valence_band_eV": 3.66, "below_conduction_band_eV": 1.26}]}, "ground_state": {"method": "r²SCAN", "program": "our DFT code", "energy_above_hull_meV_per_atom": 0, "magnetic_order": "none"}, "notes_on_the_results": {"notes": ["As the Fermi level rises through the gap, the defect's charge goes from +1 to −1. (+1/−1) lies 3.66 eV above the valence-band top and 1.26 eV below the conduction-band bottom. It takes more than one electron at once (negative U), and there the charge 0 lies 0.29 eV higher.", "Counting from the valence-band top, the study from r²SCAN's energies, in HSE06's gap of 4.2 eV, has (+1/0) at 2.97 eV; (0/−1) unsettled at 3.42 eV. That puts (+1/0) 1.18 eV below HSE06's conduction-band bottom. That study's energy at a charge of 0 isn't plain r²SCAN's, whose self-interaction tends to spread a carrier. The trapped electron's energy is taken from its orbital, as calculated in the same structure without that carrier.", "At a charge of +1, it has 4 S at 2.11 to 2.18 Å, where Al had 4 S at 2.23 to 2.31 Å. At a charge of −1, it has 3 S at 2.26 to 2.34 Å, where Al had 4 S at 2.23 to 2.31 Å (of which 1 S is now 3.03 Å away), and lies 0.3 Å off the site, and one S atom has moved 0.9 Å away from the defect's site.", "With self-interaction taken out, the study in r²SCAN traps an electron 1.18 eV from the conduction-band bottom, at a charge of 0. Methods can differ by half an eV or more on such a carrier, even on one structure."]}, "run_times": {"this_property": ["Our DFT code, r²SCAN DFPT permittivity and Born charges with their ground state (24 atoms, 18 k-points, further k-points of its own for the field's response): 18 s on 16 vCPUs (AMD EPYC).", "Our DFT code, RPA@r²SCAN dielectric matrix at one q-point with its ground state (24 atoms, 2 k-points, 2,304 empty bands, 100 eV screening cutoff): 2.2 min on 16 vCPUs (AMD EPYC).", "Our DFT code, DD-RSH-CAM single point (24 atoms, 12 k-points): 2.4 min on 16 vCPUs (Intel Xeon).", "Our DFT code, DD-RSH-CAM's screened stand-in single point with band energies (24 atoms, 12 k-points, bands at 3 k-points): 2.4 min on 16 vCPUs (AMD EPYC).", "Our DFT code, r²SCAN single point (24 atoms, 18 k-points): 18 s on 4 vCPUs (AMD EPYC).", "Our DFT code, HSE06 single point with band energies (24 atoms, 12 k-points, bands at 3 k-points): 92 s on 16 vCPUs (AMD EPYC).", "Our DFT code, r²SCAN single point with band energies (24 atoms, 36 k-points, bands at 4 k-points): 26 s on 4 vCPUs (AMD EPYC).", "Our DFT code, r²SCAN DFPT Γ-point phonons, permittivity and Born charges with their ground state (24 atoms, 18 k-points, further k-points of its own for the field's response): 72 s on 16 vCPUs (AMD EPYC).", "Our DFT code, r²SCAN DFPT Γ-point phonons with their ground state (24 atoms, 72 k-points): 2.1 min on 16 vCPUs (AMD EPYC).", "pydefect, finite-size charge corrections, 19 runs: 2 to 5 s each on 4 vCPUs, summing to 65 s.", "Its runs, timed or not, include those on the perfect crystal, and the semilocal search for the defect's structures."]}}